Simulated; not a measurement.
{"material": "amorphous Ti₀.₉Zr₀.₁O₂ on 4H-SiC", "family": "amorphous insulators on GaN and silicon carbide", "design": {"channel": "4H-SiC", "host": "Ti", "guest": "Zr", "share": 0.1, "nitrogen": 0}, "what": "one periodic stack of amorphous Ti₀.₉Zr₀.₁O₂ and 4H-SiC(0001), with two interfaces", "formula": "Ti29Zr3C120H24O76Si120", "method": "Quenched from the melt with the learned potential PET-MAD, and partly relaxed in r²SCAN with the channel's inner planes held. The barriers use this stack's line-up, HSE06 edges for the channel, and dielectric-dependent PBE0 edges for the vibrating glass. The channel is two mirrored halves, whose backs are capped with hydrogen and face each other across a gap.", "check_against_measurements": {"summary": "Barriers for holes were compared with 18 photoemission values from three groups, mostly of simple oxides on GaN. A change of insulator within one group's values was 0.63 eV off, against 1.03 eV for predicting no change, but among the metal oxides alone it was hardly better than predicting no change. Barriers for electrons failed the same check (1.6 eV off, no better than no change), and oxynitrides, the interface's own dipole and the other properties are unchecked.", "properties": {"barrier for holes": {"bar": "missed, with an error in a change of 0.63 eV, where 0.5 was allowed and predicting no change gives 1.03", "least_change_taken_as_resolved": "0.65 eV"}}, "failed": {"barrier for electrons": "an error in a change of 1.63 eV, against a bar of 0.50 and 1.60 for predicting no change"}}, "caveats": ["The hybrid's gaps of these glasses can miss those of real films by about 2 eV either way. Silica's is 9.9 eV against a measured 8.9 (Afanas'ev and Stesmans, 2000), and MgO's barriers on GaN are 2.3 eV for holes and 0.1 for electrons, against a measured 1.2 and 2.8 (Supardan and colleagues, 2019)."], "caution": "Some of these results are doubtful; see the notes after them.", "quench_ps": 13.8, "barriers_ev": {"electrons": -0.511, "holes": 2.209}, "r2scan_gap_at_one_k_point_ev": 1.386, "largest_force_left_ev_angstrom": 0.082, "structure_from_learned_potential": {"lattice_angstrom": [[9.228, 5.328, 0.0], [-9.228, 5.328, 0.0], [0.0, 0.0, 44.025]], "sites_fractional": [["Si", 0.9986, 0.496, 0.6237], ["Si", 0.1664, 0.8367, 0.6221], ["Si", 0.0006, 0.0025, 0.6206], ["Si", 0.166, 0.3352, 0.6221], ["Si", 0.3333, 0.6707, 0.6231], ["Si", 0.3343, 0.171, 0.6208], ["Si", 0.5, 0.5018, 0.6218], ["Si", 0.6707, 0.8384, 0.6233], ["Si", 0.497, 0.0007, 0.6228], ["Si", 0.6621, 0.3338, 0.6234], ["Si", 0.8414, 0.6712, 0.6243], ["Si", 0.8347, 0.1664, 0.6232], ["C", 0.1645, 0.667, 0.6089], ["C", 0.3328, 0.0025, 0.6077], ["C", 0.167, 0.1694, 0.6073], ["C", 0.3332, 0.5034, 0.6088], ["C", 0.5018, 0.8353, 0.6088], ["C", 0.5001, 0.3362, 0.607], ["C", 0.6707, 0.6697, 0.6101], ["C", 0.834, 0.0019, 0.6074], ["C", 0.6669, 0.1679, 0.6098], ["C", 0.8329, 0.5002, 0.6098], ["C", 0.0012, 0.836, 0.6077], ["C", 0.9992, 0.3325, 0.6079], ["Si", 0.166, 0.6664, 0.5657], ["Si", 0.3332, 0.0003, 0.5651], ["Si", 0.1666, 0.1672, 0.5649], ["Si", 0.3331, 0.5007, 0.5655], ["Si", 0.5004, 0.8336, 0.5657], ["Si", 0.5002, 0.3338, 0.5648], ["Si", 0.6678, 0.6674, 0.5661], ["Si", 0.8332, 0.0004, 0.565], ["Si", 0.6668, 0.1669, 0.566], ["Si", 0.8332, 0.5001, 0.5661], ["Si", 0.0, 0.8334, 0.5651], ["Si", 0.9996, 0.333, 0.5653], ["C", 0.1667, 0.5, 0.5511], ["C", 0.3333, 0.8333, 0.5511], ["C", 0.1667, 1.0, 0.5511], ["C", 0.3333, 0.3333, 0.5511], ["C", 0.5, 0.6667, 0.5511], ["C", 0.5, 0.1667, 0.5511], ["C", 0.6667, 0.5, 0.5511], ["C", 0.8333, 0.8333, 0.5511], ["C", 0.6667, 1.0, 0.5511], ["C", 0.8333, 0.3333, 0.5511], ["C", 0.0, 0.6667, 0.5511], ["C", 0.0, 0.1667, 0.5511], ["Si", 0.1667, 0.5, 0.5081], ["Si", 0.3333, 0.8333, 0.5081], ["Si", 0.1667, 1.0, 0.5081], ["Si", 0.3333, 0.3333, 0.5081], ["Si", 0.5, 0.6667, 0.5081], ["Si", 0.5, 0.1667, 0.5081], ["Si", 0.6667, 0.5, 0.5081], ["Si", 0.8333, 0.8333, 0.5081], ["Si", 0.6667, 1.0, 0.5081], ["Si", 0.8333, 0.3333, 0.5081], ["Si", 0.0, 0.6667, 0.5081], ["Si", 0.0, 0.1667, 0.5081], ["C", 0.1667, 0.6667, 0.4938], ["C", 0.3333, 0.0, 0.4938], ["C", 0.1667, 0.1667, 0.4938], ["C", 0.3333, 0.5, 0.4938], ["C", 0.5, 0.8333, 0.4938], ["C", 0.5, 0.3333, 0.4938], ["C", 0.6667, 0.6667, 0.4938], ["C", 0.8333, 0.0, 0.4938], ["C", 0.6667, 0.1667, 0.4938], ["C", 0.8333, 0.5, 0.4938], ["C", 0.0, 0.8333, 0.4938], ["C", 0.0, 0.3333, 0.4938], ["Si", 0.1667, 0.6667, 0.4509], ["Si", 0.3333, 0.0, 0.4509], ["Si", 0.1667, 0.1667, 0.4509], ["Si", 0.3333, 0.5, 0.4509], ["Si", 0.5, 0.8333, 0.4509], ["Si", 0.5, 0.3333, 0.4509], ["Si", 0.6667, 0.6667, 0.4509], ["Si", 0.8333, 0.0, 0.4509], ["Si", 0.6667, 0.1667, 0.4509], ["Si", 0.8333, 0.5, 0.4509], ["Si", 0.0, 0.8333, 0.4509], ["Si", 0.0, 0.3333, 0.4509], ["C", 1.0, 0.5, 0.4367], ["C", 0.1667, 0.8333, 0.4367], ["C", 0.0, 0.0, 0.4367], ["C", 0.1667, 0.3333, 0.4367], ["C", 0.3333, 0.6667, 0.4367], ["C", 0.3333, 0.1667, 0.4367], ["C", 0.5, 0.5, 0.4367], ["C", 0.6667, 0.8333, 0.4367], ["C", 0.5, 1.0, 0.4367], ["C", 0.6667, 0.3333, 0.4367], ["C", 0.8333, 0.6667, 0.4367], ["C", 0.8333, 0.1667, 0.4367], ["Si", 1.0, 0.5, 0.3937], ["Si", 0.1667, 0.8333, 0.3937], ["Si", 0.0, 0.0, 0.3937], ["Si", 0.1667, 0.3333, 0.3937], ["Si", 0.3333, 0.6667, 0.3937], ["Si", 0.3333, 0.1667, 0.3937], ["Si", 0.5, 0.5, 0.3937], ["Si", 0.6667, 0.8333, 0.3937], ["Si", 0.5, 1.0, 0.3937], ["Si", 0.6667, 0.3333, 0.3937], ["Si", 0.8333, 0.6667, 0.3937], ["Si", 0.8333, 0.1667, 0.3937], ["C", 0.1667, 0.6667, 0.3794], ["C", 0.3333, 0.0, 0.3794], ["C", 0.1667, 0.1667, 0.3794], ["C", 0.3333, 0.5, 0.3794], ["C", 0.5, 0.8333, 0.3794], ["C", 0.5, 0.3333, 0.3794], ["C", 0.6667, 0.6667, 0.3794], ["C", 0.8333, 0.0, 0.3794], ["C", 0.6667, 0.1667, 0.3794], ["C", 0.8333, 0.5, 0.3794], ["C", 0.0, 0.8333, 0.3794], ["C", 0.0, 0.3333, 0.3794], ["H", 0.1667, 0.6667, 0.3551], ["H", 0.3333, 0.0, 0.3551], ["H", 0.1667, 0.1667, 0.3551], ["H", 0.3333, 0.5, 0.3551], ["H", 0.5, 0.8333, 0.3551], ["H", 0.5, 0.3333, 0.3551], ["H", 0.6667, 0.6667, 0.3551], ["H", 0.8333, 0.0, 0.3551], ["H", 0.6667, 0.1667, 0.3551], ["H", 0.8333, 0.5, 0.3551], ["H", 0.0, 0.8333, 0.3551], ["H", 0.0, 0.3333, 0.3551], ["Si", 0.0023, 0.5047, 0.9999], ["Si", 0.1674, 0.8352, 0.0005], ["Si", 1.0, 0.0043, 0.9995], ["Si", 0.1652, 0.333, 0.9988], ["Si", 0.3366, 0.6664, 0.9984], ["Si", 0.3374, 0.1703, 0.0015], ["Si", 0.5005, 0.5001, 0.0009], ["Si", 0.6664, 0.8339, 0.9994], ["Si", 0.5003, 0.0032, 0.0001], ["Si", 0.6688, 0.337, 0.0004], ["Si", 0.8383, 0.6738, 0.9988], ["Si", 0.8359, 0.173, 0.9993], ["C", 0.1706, 0.6685, 0.0137], ["C", 0.334, 0.0013, 0.0148], ["C", 0.1681, 0.1684, 0.0139], ["C", 0.3329, 0.4997, 0.0139], ["C", 0.5002, 0.8352, 0.0133], ["C", 0.5034, 0.3368, 0.0153], ["C", 0.6688, 0.6684, 0.0139], ["C", 0.8323, 0.003, 0.0138], ["C", 0.668, 0.1693, 0.0142], ["C", 0.8351, 0.5048, 0.0138], ["C", 0.0016, 0.838, 0.0144], ["C", 0.0016, 0.3375, 0.0143], ["Si", 0.1676, 0.6666, 0.0568], ["Si", 0.3333, 1.0, 0.0573], ["Si", 0.1666, 0.1668, 0.0569], ["Si", 0.3327, 0.4998, 0.0568], ["Si", 0.4999, 0.8335, 0.0567], ["Si", 0.5008, 0.3341, 0.0576], ["Si", 0.6674, 0.667, 0.0569], ["Si", 0.833, 0.0005, 0.0567], ["Si", 0.6671, 0.167, 0.0571], ["Si", 0.8335, 0.501, 0.0569], ["Si", 0.0001, 0.8342, 0.057], ["Si", 0.0004, 0.3342, 0.0569], ["C", 0.1667, 0.5, 0.0714], ["C", 0.3333, 0.8333, 0.0714], ["C", 0.1667, 1.0, 0.0714], ["C", 0.3333, 0.3333, 0.0714], ["C", 0.5, 0.6667, 0.0714], ["C", 0.5, 0.1667, 0.0714], ["C", 0.6667, 0.5, 0.0714], ["C", 0.8333, 0.8333, 0.0714], ["C", 0.6667, 1.0, 0.0714], ["C", 0.8333, 0.3333, 0.0714], ["C", 0.0, 0.6667, 0.0714], ["C", 0.0, 0.1667, 0.0714], ["Si", 0.1667, 0.5, 0.1144], ["Si", 0.3333, 0.8333, 0.1144], ["Si", 0.1667, 1.0, 0.1144], ["Si", 0.3333, 0.3333, 0.1144], ["Si", 0.5, 0.6667, 0.1144], ["Si", 0.5, 0.1667, 0.1144], ["Si", 0.6667, 0.5, 0.1144], ["Si", 0.8333, 0.8333, 0.1144], ["Si", 0.6667, 1.0, 0.1144], ["Si", 0.8333, 0.3333, 0.1144], ["Si", 0.0, 0.6667, 0.1144], ["Si", 0.0, 0.1667, 0.1144], ["C", 0.1667, 0.6667, 0.1287], ["C", 0.3333, 0.0, 0.1287], ["C", 0.1667, 0.1667, 0.1287], ["C", 0.3333, 0.5, 0.1287], ["C", 0.5, 0.8333, 0.1287], ["C", 0.5, 0.3333, 0.1287], ["C", 0.6667, 0.6667, 0.1287], ["C", 0.8333, 0.0, 0.1287], ["C", 0.6667, 0.1667, 0.1287], ["C", 0.8333, 0.5, 0.1287], ["C", 0.0, 0.8333, 0.1287], ["C", 0.0, 0.3333, 0.1287], ["Si", 0.1667, 0.6667, 0.1716], ["Si", 0.3333, 0.0, 0.1716], ["Si", 0.1667, 0.1667, 0.1716], ["Si", 0.3333, 0.5, 0.1716], ["Si", 0.5, 0.8333, 0.1716], ["Si", 0.5, 0.3333, 0.1716], ["Si", 0.6667, 0.6667, 0.1716], ["Si", 0.8333, 0.0, 0.1716], ["Si", 0.6667, 0.1667, 0.1716], ["Si", 0.8333, 0.5, 0.1716], ["Si", 0.0, 0.8333, 0.1716], ["Si", 0.0, 0.3333, 0.1716], ["C", 1.0, 0.5, 0.1857], ["C", 0.1667, 0.8333, 0.1857], ["C", 0.0, 0.0, 0.1857], ["C", 0.1667, 0.3333, 0.1857], ["C", 0.3333, 0.6667, 0.1857], ["C", 0.3333, 0.1667, 0.1857], ["C", 0.5, 0.5, 0.1857], ["C", 0.6667, 0.8333, 0.1857], ["C", 0.5, 1.0, 0.1857], ["C", 0.6667, 0.3333, 0.1857], ["C", 0.8333, 0.6667, 0.1857], ["C", 0.8333, 0.1667, 0.1857], ["Si", 1.0, 0.5, 0.2288], ["Si", 0.1667, 0.8333, 0.2288], ["Si", 0.0, 0.0, 0.2288], ["Si", 0.1667, 0.3333, 0.2288], ["Si", 0.3333, 0.6667, 0.2288], ["Si", 0.3333, 0.1667, 0.2288], ["Si", 0.5, 0.5, 0.2288], ["Si", 0.6667, 0.8333, 0.2288], ["Si", 0.5, 1.0, 0.2288], ["Si", 0.6667, 0.3333, 0.2288], ["Si", 0.8333, 0.6667, 0.2288], ["Si", 0.8333, 0.1667, 0.2288], ["C", 0.1667, 0.6667, 0.2431], ["C", 0.3333, 0.0, 0.2431], ["C", 0.1667, 0.1667, 0.2431], ["C", 0.3333, 0.5, 0.2431], ["C", 0.5, 0.8333, 0.2431], ["C", 0.5, 0.3333, 0.2431], ["C", 0.6667, 0.6667, 0.2431], ["C", 0.8333, 0.0, 0.2431], ["C", 0.6667, 0.1667, 0.2431], ["C", 0.8333, 0.5, 0.2431], ["C", 0.0, 0.8333, 0.2431], ["C", 0.0, 0.3333, 0.2431], ["H", 0.1667, 0.6667, 0.2674], ["H", 0.3333, 0.0, 0.2674], ["H", 0.1667, 0.1667, 0.2674], ["H", 0.3333, 0.5, 0.2674], ["H", 0.5, 0.8333, 0.2674], ["H", 0.5, 0.3333, 0.2674], ["H", 0.6667, 0.6667, 0.2674], ["H", 0.8333, 0.0, 0.2674], ["H", 0.6667, 0.1667, 0.2674], ["H", 0.8333, 0.5, 0.2674], ["H", 0.0, 0.8333, 0.2674], ["H", 0.0, 0.3333, 0.2674], ["O", 0.4633, 0.2588, 0.8137], ["O", 0.1587, 0.8231, 0.9639], ["Zr", 0.8269, 0.8484, 0.9325], ["Ti", 0.4613, 0.6023, 0.9366], ["Ti", 0.7073, 0.5232, 0.7478], ["Ti", 0.1796, 0.0413, 0.8954], ["O", 0.8495, 0.1963, 0.9623], ["Ti", 0.0118, 0.4151, 0.8116], ["O", 0.25, 0.2713, 0.7808], ["O", 0.8087, 0.7158, 0.7674], ["O", 0.1075, 0.3166, 0.8375], ["Ti", 0.166, 0.1649, 0.6824], ["O", 0.2067, 0.1458, 0.8532], ["O", 0.4998, 0.9393, 0.8939], ["O", 0.8618, 0.9551, 0.8114], ["O", 0.8445, 0.1574, 0.6607], ["O", 0.1487, 0.1997, 0.9039], ["O", 0.8433, 0.4002, 0.8272], ["O", 0.9894, 0.4536, 0.7698], ["O", 0.1472, 0.3165, 0.9622], ["Ti", 0.0133, 0.3548, 0.6905], ["O", 0.4933, 0.496, 0.9635], ["O", 0.4479, 0.601, 0.8036], ["O", 0.6501, 0.8133, 0.7637], ["O", 0.144, 0.0073, 0.7078], ["O", 0.3228, 0.2734, 0.7119], ["O", 0.6321, 0.479, 0.7103], ["O", 0.5881, 0.8703, 0.8173], ["O", 0.3538, 0.1071, 0.911], ["O", 0.4708, 0.9871, 0.6594], ["Ti", 0.2677, 0.9028, 0.78], ["O", 0.3633, 0.9254, 0.8186], ["O", 0.717, 0.3694, 0.7614], ["Ti", 0.4971, 0.1633, 0.9415], ["O", 0.8579, 0.697, 0.9616], ["O", 0.9955, 0.4704, 0.6603], ["Ti", 0.8212, 0.277, 0.7576], ["O", 0.8761, 0.8469, 0.7081], ["O", 0.3323, 0.188, 0.658], ["O", 0.6322, 0.328, 0.66], ["O", 0.8846, 0.5371, 0.9147], ["O", 0.671, 0.2268, 0.9125], ["O", 0.9713, 0.3276, 0.9126], ["Ti", 0.0116, 0.7861, 0.692], ["Zr", 0.679, 0.7293, 0.8065], ["Ti", 0.5059, 0.3618, 0.6828], ["O", 0.9837, 0.0105, 0.9626], ["O", 0.0044, 0.0091, 0.6583], ["O", 0.6616, 0.817, 0.9624], ["O", 0.914, 0.6184, 0.7216], ["O", 0.1692, 0.8425, 0.6595], ["O", 0.6623, 0.7135, 0.8524], ["O", 0.2369, 0.9344, 0.867], ["O", 0.4002, 0.4269, 0.8486], ["O", 0.0279, 0.0362, 0.7607], ["Ti", 0.8333, 0.0011, 0.6855], ["O", 0.7712, 0.1159, 0.8508], ["O", 0.1754, 0.7694, 0.7105], ["Ti", 0.8507, 0.3751, 0.933], ["O", 0.6523, 0.4562, 0.8709], ["O", 0.1838, 0.7147, 0.9097], ["Ti", 0.2318, 0.3322, 0.869], ["O", 0.9292, 0.2163, 0.7932], ["Ti", 0.4343, 0.411, 0.7971], ["Ti", 0.8469, 0.8883, 0.7463], ["Zr", 0.0796, 0.13, 0.8073], ["Ti", 0.6582, 0.3771, 0.8352], ["Ti", 0.3747, 0.723, 0.8145], ["O", 0.4707, 0.8787, 0.7141], ["O", 0.3673, 0.1826, 0.9652], ["Ti", 0.5617, 0.5636, 0.8759], ["O", 0.8803, 0.6906, 0.6609], ["O", 0.1257, 0.4969, 0.7155], ["Ti", 0.3133, 0.819, 0.8812], ["O", 0.3546, 0.6578, 0.9612], ["O", 0.39, 0.8162, 0.7721], ["O", 0.1076, 0.7474, 0.7696], ["O", 0.6684, 0.0875, 0.7737], ["O", 0.0229, 0.177, 0.7036], ["O", 0.3351, 0.0572, 0.7532], ["O", 0.5214, 0.468, 0.7618], ["Ti", 0.3415, 0.0746, 0.8343], ["O", 0.1908, 0.0098, 0.805], ["Ti", 0.641, 0.1092, 0.8795], ["Ti", 0.0366, 0.7018, 0.9337], ["O", 0.8538, 0.2879, 0.7184], ["Ti", 0.9977, 0.1955, 0.9338], ["Ti", 0.3425, 0.8338, 0.6833], ["O", 0.1776, 0.5864, 0.8123], ["Ti", 0.5651, 0.9144, 0.7499], ["O", 0.6359, 0.6774, 0.9126], ["O", 0.4977, 0.0192, 0.9627], ["O", 0.7596, 0.9899, 0.7237], ["O", 0.3709, 0.494, 0.9018], ["O", 0.6669, 0.3291, 0.9628], ["O", 0.4943, 0.4922, 0.659], ["Ti", 0.7484, 0.0475, 0.8129], ["O", 0.3331, 0.6873, 0.6603], ["O", 0.9941, 0.516, 0.9626], ["O", 0.3494, 0.7086, 0.8561], ["O", 0.8588, 0.0271, 0.9135], ["Ti", 0.2253, 0.1307, 0.742], ["O", 0.1586, 0.3259, 0.6595], ["O", 0.0258, 0.8672, 0.9125], ["Ti", 0.0669, 0.6136, 0.7378], ["O", 0.6526, 0.5218, 0.8123], ["O", 0.6951, 0.8631, 0.6603], ["O", 0.5477, 0.17, 0.8541]]}, "structure_after_r2scan": {"lattice_angstrom": [[9.228, 5.328, 0.0], [-9.228, 5.328, 0.0], [0.0, 0.0, 44.025]], "sites_fractional": [["Si", 0.9971, 0.4933, 0.6236], ["Si", 0.1652, 0.834, 0.6222], ["Si", 0.999, 0.9996, 0.6207], ["Si", 0.1646, 0.3326, 0.6222], ["Si", 0.332, 0.6682, 0.6229], ["Si", 0.3327, 0.1685, 0.6207], ["Si", 0.4988, 0.4994, 0.6219], ["Si", 0.669, 0.8359, 0.6231], ["Si", 0.4954, 0.9981, 0.6229], ["Si", 0.6608, 0.3314, 0.6232], ["Si", 0.8399, 0.6683, 0.624], ["Si", 0.8334, 0.164, 0.6232], ["C", 0.1634, 0.6647, 0.609], ["C", 0.3318, 0.0005, 0.6078], ["C", 0.1655, 0.167, 0.6075], ["C", 0.3321, 0.5011, 0.609], ["C", 0.5005, 0.8333, 0.6088], ["C", 0.4989, 0.3341, 0.607], ["C", 0.6693, 0.6674, 0.6101], ["C", 0.8329, 0.9998, 0.6075], ["C", 0.6656, 0.1656, 0.6099], ["C", 0.8317, 0.4978, 0.6098], ["C", 0.0003, 0.8339, 0.6078], ["C", 0.9982, 0.3304, 0.608], ["Si", 0.1657, 0.6659, 0.5658], ["Si", 0.3329, 0.9999, 0.5651], ["Si", 0.1662, 0.1667, 0.5649], ["Si", 0.3328, 0.5002, 0.5656], ["Si", 0.5002, 0.8333, 0.5657], ["Si", 0.5, 0.3335, 0.5648], ["Si", 0.6676, 0.6669, 0.566], ["Si", 0.8331, 0.0001, 0.5651], ["Si", 0.6666, 0.1664, 0.566], ["Si", 0.8329, 0.4995, 0.5661], ["Si", 1.0, 0.8331, 0.5651], ["Si", 0.9995, 0.3325, 0.5654], ["C", 0.1667, 0.5, 0.5511], ["C", 0.3333, 0.8333, 0.5511], ["C", 0.1667, 1.0, 0.5511], ["C", 0.3333, 0.3333, 0.5511], ["C", 0.5, 0.6667, 0.5511], ["C", 0.5, 0.1667, 0.5511], ["C", 0.6667, 0.5, 0.5511], ["C", 0.8333, 0.8333, 0.5511], ["C", 0.6667, 1.0, 0.5511], ["C", 0.8333, 0.3333, 0.5511], ["C", 0.0, 0.6667, 0.5511], ["C", 0.0, 0.1667, 0.5511], ["Si", 0.1667, 0.5, 0.5081], ["Si", 0.3333, 0.8333, 0.5081], ["Si", 0.1667, 1.0, 0.5081], ["Si", 0.3333, 0.3333, 0.5081], ["Si", 0.5, 0.6667, 0.5081], ["Si", 0.5, 0.1667, 0.5081], ["Si", 0.6667, 0.5, 0.5081], ["Si", 0.8333, 0.8333, 0.5081], ["Si", 0.6667, 1.0, 0.5081], ["Si", 0.8333, 0.3333, 0.5081], ["Si", 0.0, 0.6667, 0.5081], ["Si", 0.0, 0.1667, 0.5081], ["C", 0.1667, 0.6667, 0.4938], ["C", 0.3333, 0.0, 0.4938], ["C", 0.1667, 0.1667, 0.4938], ["C", 0.3333, 0.5, 0.4938], ["C", 0.5, 0.8333, 0.4938], ["C", 0.5, 0.3333, 0.4938], ["C", 0.6667, 0.6667, 0.4938], ["C", 0.8333, 0.0, 0.4938], ["C", 0.6667, 0.1667, 0.4938], ["C", 0.8333, 0.5, 0.4938], ["C", 0.0, 0.8333, 0.4938], ["C", 0.0, 0.3333, 0.4938], ["Si", 0.1667, 0.6667, 0.4509], ["Si", 0.3333, 0.0, 0.4509], ["Si", 0.1667, 0.1667, 0.4509], ["Si", 0.3333, 0.5, 0.4509], ["Si", 0.5, 0.8333, 0.4509], ["Si", 0.5, 0.3333, 0.4509], ["Si", 0.6667, 0.6667, 0.4509], ["Si", 0.8333, 0.0, 0.4509], ["Si", 0.6667, 0.1667, 0.4509], ["Si", 0.8333, 0.5, 0.4509], ["Si", 0.0, 0.8333, 0.4509], ["Si", 0.0, 0.3333, 0.4509], ["C", 1.0, 0.5, 0.4367], ["C", 0.1667, 0.8333, 0.4367], ["C", 0.0, 0.0, 0.4367], ["C", 0.1667, 0.3333, 0.4367], ["C", 0.3333, 0.6667, 0.4367], ["C", 0.3333, 0.1667, 0.4367], ["C", 0.5, 0.5, 0.4367], ["C", 0.6667, 0.8333, 0.4367], ["C", 0.5, 1.0, 0.4367], ["C", 0.6667, 0.3333, 0.4367], ["C", 0.8333, 0.6667, 0.4367], ["C", 0.8333, 0.1667, 0.4367], ["Si", 1.0, 0.5, 0.3937], ["Si", 0.1667, 0.8333, 0.3937], ["Si", 0.0, 0.0, 0.3937], ["Si", 0.1667, 0.3333, 0.3937], ["Si", 0.3333, 0.6667, 0.3937], ["Si", 0.3333, 0.1667, 0.3937], ["Si", 0.5, 0.5, 0.3937], ["Si", 0.6667, 0.8333, 0.3937], ["Si", 0.5, 1.0, 0.3937], ["Si", 0.6667, 0.3333, 0.3937], ["Si", 0.8333, 0.6667, 0.3937], ["Si", 0.8333, 0.1667, 0.3937], ["C", 0.1667, 0.6667, 0.3794], ["C", 0.3333, 0.0, 0.3794], ["C", 0.1667, 0.1667, 0.3794], ["C", 0.3333, 0.5, 0.3794], ["C", 0.5, 0.8333, 0.3794], ["C", 0.5, 0.3333, 0.3794], ["C", 0.6667, 0.6667, 0.3794], ["C", 0.8333, 0.0, 0.3794], ["C", 0.6667, 0.1667, 0.3794], ["C", 0.8333, 0.5, 0.3794], ["C", 0.0, 0.8333, 0.3794], ["C", 0.0, 0.3333, 0.3794], ["H", 0.1667, 0.6667, 0.3551], ["H", 0.3333, 0.0, 0.3551], ["H", 0.1667, 0.1667, 0.3551], ["H", 0.3333, 0.5, 0.3551], ["H", 0.5, 0.8333, 0.3551], ["H", 0.5, 0.3333, 0.3551], ["H", 0.6667, 0.6667, 0.3551], ["H", 0.8333, 0.0, 0.3551], ["H", 0.6667, 0.1667, 0.3551], ["H", 0.8333, 0.5, 0.3551], ["H", 0.0, 0.8333, 0.3551], ["H", 0.0, 0.3333, 0.3551], ["Si", 0.001, 0.502, 0.0], ["Si", 0.1665, 0.8326, 0.0005], ["Si", 0.9989, 0.0015, 0.9996], ["Si", 0.1642, 0.3303, 0.9989], ["Si", 0.3361, 0.664, 0.9985], ["Si", 0.3364, 0.1679, 0.0014], ["Si", 0.4995, 0.4977, 0.0011], ["Si", 0.6661, 0.832, 0.9997], ["Si", 0.4994, 0.0006, 0.0005], ["Si", 0.6678, 0.334, 0.0004], ["Si", 0.837, 0.6707, 0.999], ["Si", 0.8347, 0.1701, 0.9998], ["C", 0.1698, 0.6662, 0.0135], ["C", 0.3329, 0.9989, 0.0146], ["C", 0.1673, 0.1661, 0.0138], ["C", 0.332, 0.4973, 0.0138], ["C", 0.4997, 0.8331, 0.0132], ["C", 0.5026, 0.3345, 0.0151], ["C", 0.6678, 0.6661, 0.0139], ["C", 0.832, 0.001, 0.0138], ["C", 0.6672, 0.167, 0.0142], ["C", 0.834, 0.5021, 0.0136], ["C", 0.0009, 0.8357, 0.0142], ["C", 0.0009, 0.3354, 0.0142], ["Si", 0.1676, 0.6662, 0.0568], ["Si", 0.3329, 0.9994, 0.0573], ["Si", 0.1665, 0.1663, 0.0569], ["Si", 0.3324, 0.4993, 0.0569], ["Si", 0.4997, 0.8332, 0.0567], ["Si", 0.5008, 0.3338, 0.0576], ["Si", 0.6672, 0.6665, 0.0569], ["Si", 0.8328, 0.0001, 0.0568], ["Si", 0.6669, 0.1666, 0.0571], ["Si", 0.8331, 0.5004, 0.0569], ["Si", 1.0, 0.8339, 0.057], ["Si", 0.0003, 0.3338, 0.057], ["C", 0.1667, 0.5, 0.0714], ["C", 0.3333, 0.8333, 0.0714], ["C", 0.1667, 1.0, 0.0714], ["C", 0.3333, 0.3333, 0.0714], ["C", 0.5, 0.6667, 0.0714], ["C", 0.5, 0.1667, 0.0714], ["C", 0.6667, 0.5, 0.0714], ["C", 0.8333, 0.8333, 0.0714], ["C", 0.6667, 1.0, 0.0714], ["C", 0.8333, 0.3333, 0.0714], ["C", 0.0, 0.6667, 0.0714], ["C", 0.0, 0.1667, 0.0714], ["Si", 0.1667, 0.5, 0.1144], ["Si", 0.3333, 0.8333, 0.1144], ["Si", 0.1667, 1.0, 0.1144], ["Si", 0.3333, 0.3333, 0.1144], ["Si", 0.5, 0.6667, 0.1144], ["Si", 0.5, 0.1667, 0.1144], ["Si", 0.6667, 0.5, 0.1144], ["Si", 0.8333, 0.8333, 0.1144], ["Si", 0.6667, 1.0, 0.1144], ["Si", 0.8333, 0.3333, 0.1144], ["Si", 0.0, 0.6667, 0.1144], ["Si", 0.0, 0.1667, 0.1144], ["C", 0.1667, 0.6667, 0.1287], ["C", 0.3333, 0.0, 0.1287], ["C", 0.1667, 0.1667, 0.1287], ["C", 0.3333, 0.5, 0.1287], ["C", 0.5, 0.8333, 0.1287], ["C", 0.5, 0.3333, 0.1287], ["C", 0.6667, 0.6667, 0.1287], ["C", 0.8333, 0.0, 0.1287], ["C", 0.6667, 0.1667, 0.1287], ["C", 0.8333, 0.5, 0.1287], ["C", 0.0, 0.8333, 0.1287], ["C", 0.0, 0.3333, 0.1287], ["Si", 0.1667, 0.6667, 0.1716], ["Si", 0.3333, 0.0, 0.1716], ["Si", 0.1667, 0.1667, 0.1716], ["Si", 0.3333, 0.5, 0.1716], ["Si", 0.5, 0.8333, 0.1716], ["Si", 0.5, 0.3333, 0.1716], ["Si", 0.6667, 0.6667, 0.1716], ["Si", 0.8333, 0.0, 0.1716], ["Si", 0.6667, 0.1667, 0.1716], ["Si", 0.8333, 0.5, 0.1716], ["Si", 0.0, 0.8333, 0.1716], ["Si", 0.0, 0.3333, 0.1716], ["C", 1.0, 0.5, 0.1857], ["C", 0.1667, 0.8333, 0.1857], ["C", 0.0, 0.0, 0.1857], ["C", 0.1667, 0.3333, 0.1857], ["C", 0.3333, 0.6667, 0.1857], ["C", 0.3333, 0.1667, 0.1857], ["C", 0.5, 0.5, 0.1857], ["C", 0.6667, 0.8333, 0.1857], ["C", 0.5, 1.0, 0.1857], ["C", 0.6667, 0.3333, 0.1857], ["C", 0.8333, 0.6667, 0.1857], ["C", 0.8333, 0.1667, 0.1857], ["Si", 1.0, 0.5, 0.2288], ["Si", 0.1667, 0.8333, 0.2288], ["Si", 0.0, 0.0, 0.2288], ["Si", 0.1667, 0.3333, 0.2288], ["Si", 0.3333, 0.6667, 0.2288], ["Si", 0.3333, 0.1667, 0.2288], ["Si", 0.5, 0.5, 0.2288], ["Si", 0.6667, 0.8333, 0.2288], ["Si", 0.5, 1.0, 0.2288], ["Si", 0.6667, 0.3333, 0.2288], ["Si", 0.8333, 0.6667, 0.2288], ["Si", 0.8333, 0.1667, 0.2288], ["C", 0.1667, 0.6667, 0.2431], ["C", 0.3333, 0.0, 0.2431], ["C", 0.1667, 0.1667, 0.2431], ["C", 0.3333, 0.5, 0.2431], ["C", 0.5, 0.8333, 0.2431], ["C", 0.5, 0.3333, 0.2431], ["C", 0.6667, 0.6667, 0.2431], ["C", 0.8333, 0.0, 0.2431], ["C", 0.6667, 0.1667, 0.2431], ["C", 0.8333, 0.5, 0.2431], ["C", 0.0, 0.8333, 0.2431], ["C", 0.0, 0.3333, 0.2431], ["H", 0.1667, 0.6667, 0.2674], ["H", 0.3333, 0.0, 0.2674], ["H", 0.1667, 0.1667, 0.2674], ["H", 0.3333, 0.5, 0.2674], ["H", 0.5, 0.8333, 0.2674], ["H", 0.5, 0.3333, 0.2674], ["H", 0.6667, 0.6667, 0.2674], ["H", 0.8333, 0.0, 0.2674], ["H", 0.6667, 0.1667, 0.2674], ["H", 0.8333, 0.5, 0.2674], ["H", 0.0, 0.8333, 0.2674], ["H", 0.0, 0.3333, 0.2674], ["O", 0.4563, 0.2436, 0.8139], ["O", 0.1565, 0.8183, 0.9637], ["Zr", 0.8213, 0.8403, 0.933], ["Ti", 0.4544, 0.5921, 0.9367], ["Ti", 0.6988, 0.5101, 0.748], ["Ti", 0.1747, 0.0282, 0.8963], ["O", 0.8469, 0.1899, 0.9625], ["Ti", 0.0023, 0.3977, 0.8112], ["O", 0.2423, 0.2543, 0.7816], ["O", 0.7997, 0.7017, 0.7671], ["O", 0.0988, 0.2982, 0.8378], ["Ti", 0.1633, 0.1599, 0.6828], ["O", 0.2021, 0.1317, 0.8534], ["O", 0.4943, 0.9234, 0.8945], ["O", 0.854, 0.9391, 0.811], ["O", 0.8431, 0.1535, 0.6608], ["O", 0.1448, 0.1868, 0.9041], ["O", 0.8332, 0.3822, 0.8265], ["O", 0.9821, 0.4364, 0.7694], ["O", 0.1455, 0.3121, 0.9621], ["Ti", 0.0079, 0.3468, 0.6896], ["O", 0.4925, 0.4912, 0.9633], ["O", 0.4406, 0.5864, 0.8034], ["O", 0.6404, 0.7967, 0.7628], ["O", 0.1388, 0.9976, 0.7076], ["O", 0.3182, 0.2623, 0.7123], ["O", 0.627, 0.4702, 0.7104], ["O", 0.5805, 0.8559, 0.8166], ["O", 0.351, 0.0942, 0.9108], ["O", 0.4686, 0.9825, 0.6596], ["Ti", 0.2576, 0.887, 0.7802], ["O", 0.3538, 0.9075, 0.8186], ["O", 0.7086, 0.3546, 0.7609], ["Ti", 0.4949, 0.1574, 0.9419], ["O", 0.8555, 0.6904, 0.9615], ["O", 0.9919, 0.4665, 0.6603], ["Ti", 0.8137, 0.2638, 0.7568], ["O", 0.8711, 0.838, 0.7079], ["O", 0.3299, 0.1843, 0.6581], ["O", 0.6303, 0.3239, 0.6599], ["O", 0.879, 0.5266, 0.9147], ["O", 0.6677, 0.2152, 0.9122], ["O", 0.9689, 0.3188, 0.9131], ["Ti", 0.0074, 0.7773, 0.6919], ["Zr", 0.6711, 0.715, 0.8063], ["Ti", 0.5027, 0.3551, 0.6822], ["O", 0.9815, 0.0058, 0.9624], ["O", 0.0007, 0.0037, 0.6586], ["O", 0.6629, 0.8158, 0.9626], ["O", 0.9103, 0.6103, 0.7212], ["O", 0.1684, 0.8386, 0.6597], ["O", 0.6534, 0.6969, 0.852], ["O", 0.2307, 0.919, 0.8673], ["O", 0.3937, 0.4135, 0.8485], ["O", 0.0218, 0.0208, 0.7608], ["Ti", 0.83, 0.9939, 0.6853], ["O", 0.7638, 0.0992, 0.851], ["O", 0.1701, 0.7594, 0.7106], ["Ti", 0.8466, 0.3656, 0.9331], ["O", 0.6425, 0.4389, 0.8709], ["O", 0.1786, 0.7014, 0.9102], ["Ti", 0.2252, 0.3172, 0.8692], ["O", 0.9225, 0.2006, 0.7933], ["Ti", 0.4275, 0.3965, 0.7978], ["Ti", 0.8391, 0.8766, 0.746], ["Zr", 0.0729, 0.1145, 0.808], ["Ti", 0.6484, 0.3601, 0.8352], ["Ti", 0.3656, 0.7074, 0.8146], ["O", 0.4643, 0.8697, 0.7142], ["O", 0.3653, 0.1781, 0.9649], ["Ti", 0.5543, 0.5491, 0.8762], ["O", 0.8779, 0.6852, 0.6607], ["O", 0.1204, 0.4862, 0.7153], ["Ti", 0.3068, 0.8047, 0.8819], ["O", 0.3536, 0.653, 0.9611], ["O", 0.3809, 0.801, 0.7721], ["O", 0.0971, 0.7302, 0.7702], ["O", 0.6621, 0.0733, 0.7735], ["O", 0.0195, 0.1708, 0.7038], ["O", 0.3264, 0.0412, 0.7531], ["O", 0.5132, 0.4527, 0.7621], ["Ti", 0.3346, 0.0574, 0.835], ["O", 0.1833, 0.9933, 0.8055], ["Ti", 0.6343, 0.0934, 0.8801], ["Ti", 0.0313, 0.6904, 0.9349], ["O", 0.8477, 0.2795, 0.7177], ["Ti", 0.9933, 0.1859, 0.935], ["Ti", 0.3387, 0.8281, 0.6828], ["O", 0.1695, 0.5688, 0.8119], ["Ti", 0.5559, 0.9003, 0.7501], ["O", 0.6285, 0.6678, 0.9124], ["O", 0.4965, 0.0148, 0.9629], ["O", 0.7558, 0.9803, 0.7238], ["O", 0.3655, 0.4799, 0.9016], ["O", 0.6656, 0.3232, 0.9625], ["O", 0.4922, 0.4876, 0.6592], ["Ti", 0.7416, 0.0328, 0.8131], ["O", 0.3306, 0.6824, 0.6602], ["O", 0.9916, 0.511, 0.9625], ["O", 0.3417, 0.6949, 0.856], ["O", 0.8544, 0.0186, 0.9135], ["Ti", 0.2192, 0.1181, 0.7422], ["O", 0.1555, 0.3206, 0.6597], ["O", 0.0207, 0.8557, 0.9127], ["Ti", 0.0617, 0.6026, 0.7374], ["O", 0.6448, 0.5056, 0.8123], ["O", 0.6908, 0.8584, 0.6603], ["O", 0.5388, 0.1512, 0.8543]]}, "definitions": "The barrier for holes is the channel's valence edge less the insulator's, and that for electrons is the insulator's conduction edge less the channel's. By our own rule, the glass's valence edge passes over one filled level for every 20 anions, which in oxides usually puts it 0.2 to 0.7 eV under the highest, and with nitrogen can put it further. Its conduction edge passes over up to as many empty levels that are spread over fewer than ten atoms.", "notes_on_the_results": {"known_limit": "Against 12 measured cases on GaN and SiC, ten of this method's conduction edges were within about 0.8 eV, as often high as low. MgO's was about 3 eV too low, and that of an oxide of Al and Ti 1.5 eV too high. So a change in the barrier for electrons between insulators was no better than predicting none. "}, "run_times": ["r²SCAN and HSE06 on the channel's crystal (8 atoms): 8 s on 16 vCPUs (Intel Xeon).", "melt, quench and vibrations of the glass with PET-MAD, 6 runs (102 atoms): 1,871 to 3,181 s each on 4 vCPUs (AMD EPYC).", "r²SCAN relaxation of the glass in the DFT code, 6 runs (102 atoms): 281 to 571 s each on 16 vCPUs (AMD EPYC, Intel Xeon).", "levels of the glass in the DFT code, once with HSE06 and twice with dielectric-dependent PBE0, 6 runs (102 atoms): 290 to 470 s each on 16 vCPUs (AMD EPYC, Intel Xeon).", "melt and quench of the insulator on the channel with PET-MAD, 10 runs (276 atoms): 709 to 1,585 s each on 16 vCPUs (AMD EPYC, Intel Xeon).", "r²SCAN relaxation of the stack in the DFT code, 10 runs (372 atoms): 201 to 613 s each on 16 vCPUs (AMD EPYC, Intel Xeon)."]}